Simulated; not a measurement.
{"what": "The passage of one Zr atom through monolayer 1H-MoS₂ with two neighbouring empty S columns.", "series": ["Metals through monolayer 1H-MoS₂ with two neighbouring empty S columns (the metal changes)", "Zr through openings in monolayer 1H-MoS₂ (the opening changes)"], "method": "Plane-wave PAW DFT in our DFT code, with a smooth cutoff about 450 eV, Gaussian smearing of 0.01 eV, a dipole correction and a search for lower electronic states at each minimum and top. Structures, and every value that names no other method, are from r²SCAN+rVV10 on Γ alone, at its own lattice constant. The values of HSE06+rVV10, rev-vdW-DF2, RPBE are single points at those structures, and not their own minima or saddles. HSE06's rVV10 has our DFT code's own fitted damping. RPBE has no dispersion. Each value under energies includes the change that r²SCAN+rVV10 gave on a Γ-centred 3×3 k-mesh. The periodic cell is neutral, with one guest, and the sheet free-standing, with no substrate, metal film or field. Energies are static, with no zero-point or thermal terms, and with collinear spin and no spin–orbit coupling.", "search": "The learned potential PET-MAD-S 1.6 proposed the structures: it dropped the atom on up to ten spots of each face (or of one, where they're alike) and put it at 16 random places in the sheet, all within 3.0 Å of the defect's middle, and relaxed 14 ways through, of which 1 had its minima relaxed in DFT. The minima and tops given here were then relaxed in r²SCAN+rVV10, with every atom free and the cell fixed, the tops by a climbing elastic band. The atom was also dropped into the widest channel in r²SCAN+rVV10 itself. The path is the lowest over all those hops, which may be joined through copies by symmetry. Hops that looked far lower than the highest weren't climbed. No path was tried on which the atom stays behind in place of one of the sheet's, so a lower route may exist.", "lab_check": "The barriers are unchecked, as we found no measured one for a metal's passage through a known opening. Against related measurements, mostly on supported sheets or bulk crystals, r²SCAN+rVV10 missed two of our marks. Taking a top under the free atom's energy plus 0.3 eV as passable, it gave 4 of 5 reported outcomes (3 of them inferred with DFT's help), but not the only one that was blocked, Au at bilayer silica. For K on graphene it gave a binding 46% (0.46 eV) stronger, and a height just over 7% lower, than those on graphite, against marks of 25% and 7%. It met our marks on 6 bond lengths in graphene's holes (1.2% off on average; 4 are EXAFS fits of N-doped carbon powders) and on adatoms' sites and magnetism (5 of 6 right, but not Co's site).", "known_errors": "The search can miss a lower path or minimum. A second one, with other random starts and twice the effort, moved 5 of 58 random cases' barriers by over 0.1 eV: one down by 0.4 eV (53%), and four up by 8 to 14%. Another learned potential led DFT to a barrier over 0.1 eV lower in 2 of 27 (by 4 to 5%), and to such a deeper minimum in 1 of 28 (by 7% of its binding). Cells about twice as large moved 10 barriers by 0.05 eV on average (1.5% of their mean, but 45% of the smallest), and their binding energies by up to 7%, though the cases that depend most on the k-mesh weren't among them. In 4 cases VASP, on the same structures, differed by up to 0.02 eV in the barrier (at most 8%) and up to 0.13 eV in the binding energy (29% of that one).", "definitions": "A minimum counts if the guest has pulled none of the sheet's atoms from its place and lies within 3.8 Å of the defect's axis, or else only where no other was found. A landing is the lowest such one that an atom dropped from that side relaxed into, which can lie within the sheet, or at which the proposed paths stopped at over 2.1 Å from the middle on that side, if the way from there has the same top. A barrier is the path's top over that landing, so it leaves out the energy to get away again afterwards. The binding energy is the free atom's and the empty sheet's, less that of the deepest minimum that counts, which needn't lie on the path. A height is over the sheet's middle plane, as that lies about the atom. The solid metal is hcp Zr.", "empty_sheet": {"cell": "Mo27S50", "unstrained_lattice_constant_A": 3.172, "faces_are_alike": true, "widest_straight_channel_radius_to_the_nuclei_A": 1.66, "cell_moment_muB": {"r²SCAN+rVV10": 0.0, "HSE06+rVV10": 0.0, "rev-vdW-DF2": 0.0, "RPBE": 0.0}, "highest_filled_and_lowest_empty_level_from_the_upper_vacuum_eV": {"r²SCAN+rVV10": [-6.01, -5.29], "HSE06+rVV10": [-6.29, -5.13]}, "about": "This is the lowest form that was found from starts near the plain cut. One whose atoms have hopped to other sites could be lower.", "largest_move_as_the_opening_relaxed_A": 0.32}, "free_atom_moment_muB": {"r²SCAN+rVV10": 4.0, "HSE06+rVV10": 4.0, "rev-vdW-DF2": 2.0, "RPBE": 2.0}, "outcome": "A trap lies on the path, out of which the atom has to climb about 2.8 eV in r²SCAN+rVV10, more than the barrier from above. In r²SCAN+rVV10 the cell's moment is 0 μB at the upper landing and 2 at the top, so the barrier assumes that the spin changes freely on the way. In r²SCAN+rVV10 the opening holds the atom 3.8 eV more tightly than the perfect sheet does, so getting away costs more than passing.", "energies": {"barrier_from_above_eV": {"r²SCAN+rVV10": 2.39, "HSE06+rVV10": 2.17, "rev-vdW-DF2": 2.47, "RPBE": 2.61}, "binding_energy_eV": {"r²SCAN+rVV10": 6.79, "HSE06+rVV10": 7.41, "rev-vdW-DF2": 7.02, "RPBE": 6.07}, "top_over_the_free_atom_eV": {"r²SCAN+rVV10": -4.4, "HSE06+rVV10": -5.24, "rev-vdW-DF2": -4.55, "RPBE": -3.46}, "deepest_minimum_over_the_solid_metal_eV": {"r²SCAN+rVV10": -0.83}, "top_over_the_solid_metal_eV": {"r²SCAN+rVV10": 1.56}, "deepest_minimum_over_an_adatom_on_the_perfect_sheet_eV": {"r²SCAN+rVV10": -3.83, "HSE06+rVV10": -4.28, "rev-vdW-DF2": -3.61, "RPBE": -3.55}, "top_over_an_adatom_on_the_perfect_sheet_eV": {"r²SCAN+rVV10": -1.44, "HSE06+rVV10": -2.11, "rev-vdW-DF2": -1.15, "RPBE": -0.94}}, "agreement": {"barrier_from_above": "The 4 functionals span 0.44 eV (18% of r²SCAN+rVV10's value), and agree on the sign.", "binding_energy": "The 4 functionals span 1.34 eV (20% of r²SCAN+rVV10's value), and agree on the sign.", "top_over_the_free_atom": "The 4 functionals span 1.78 eV (40% of r²SCAN+rVV10's value), and agree on the sign."}, "landing_from_above": {"height_A": 1.91, "nearest_neighbours_A": {"S": [2.63, 2.78], "Mo": [2.65, 2.68, 2.76]}, "guest_hirshfeld_moment_muB": 0.0, "guest_bader_charge_e": 1.35, "largest_move_of_a_sheet_atom_A": 0.27, "cell_moment_muB": {"r²SCAN+rVV10": 0.0, "HSE06+rVV10": 0.0, "rev-vdW-DF2": 0.0, "RPBE": 0.0}, "highest_filled_and_lowest_empty_level_from_the_upper_vacuum_eV": {"r²SCAN+rVV10": [-5.52, -4.66], "HSE06+rVV10": [-5.76, -4.51]}}, "top_of_the_path": {"height_A": 0.49, "nearest_neighbours_A": {"Mo": [2.26, 2.58, 2.88, 3.17], "S": [2.56, 2.74, 2.79]}, "guest_hirshfeld_moment_muB": 0.15, "guest_bader_charge_e": 1.41, "sheet_bonds_opened": ["Mo–S from 2.53 to 4.72 Å", "Mo–S from 2.53 to 4.27 Å"], "sheet_bonds_made": ["Mo–S from 3.59 to 2.44 Å", "Mo–S from 3.59 to 2.49 Å"], "largest_move_of_a_sheet_atom_A": 1.73, "cell_moment_muB": {"r²SCAN+rVV10": 2.0, "HSE06+rVV10": 0.0, "rev-vdW-DF2": 2.0, "RPBE": 2.0}, "highest_filled_and_lowest_empty_level_from_the_upper_vacuum_eV": {"r²SCAN+rVV10": [-5.56, -5.2], "HSE06+rVV10": [-5.89, -5.16]}, "energy_of_bending_the_sheet_alone_eV": 2.18}, "lower_minimum_with_an_atom_of_the_sheet_out_of_its_place": {"under_the_deepest_that_counts_eV": 0.54, "height_A": 1.97, "from_the_axis_A": 2.71, "nearest_neighbours_A": {"Mo": [2.68, 2.76, 2.76], "S": [2.82, 2.86, 2.94]}, "sheet_bonds_opened": ["Mo–S from 2.38 to 3.65 Å", "Mo–S from 2.53 to 4.92 Å"], "sheet_bonds_made": ["Mo–S from 3.59 to 2.36 Å", "Mo–S from 4.73 to 2.51 Å"]}, "path": {"about": "From above to below, in r²SCAN+rVV10, without the finer mesh. Energies count from the landing from above, and the images' include the smearing's entropy.", "steps": [{"minimum_eV": 0.0, "height_A": 1.91, "nearest_neighbours_A": {"S": [2.63, 2.78], "Mo": [2.65, 2.68, 2.76]}}, {"hop": "not climbed, as it looked far lower than the highest"}, {"minimum_eV": 0.29, "height_A": 2.01, "nearest_neighbours_A": {"S": [2.43, 2.55, 2.6], "Mo": [2.64, 2.82, 3.13]}}, {"hop": "not climbed, as it looked far lower than the highest"}, {"minimum_eV": 0.22, "height_A": 2.01, "nearest_neighbours_A": {"Mo": [2.54, 2.66, 2.92], "S": [2.69, 2.77]}}, {"hop": "not climbed, as it looked far lower than the highest"}, {"minimum_eV": -0.54, "height_A": 1.97, "nearest_neighbours_A": {"Mo": [2.68, 2.76, 2.76], "S": [2.82, 2.86, 2.94]}}, {"hop": "not climbed, as it looked far lower than the highest"}, {"minimum_eV": 0.28, "height_A": 1.94, "nearest_neighbours_A": {"S": [2.51, 2.52, 2.65], "Mo": [2.67, 2.68, 3.48]}}, {"hop": "a copy of another by symmetry", "top_eV": 2.31, "images_height_A": [1.94, 1.92, 1.79, 1.22, 0.49, -0.0], "images_eV": [0.28, 0.5, 0.51, 1.43, 2.31, 2.18], "images_cell_moment_muB": [0.0, 0.0, 0.0, 0.0, 2.0, 0.0]}, {"minimum_eV": 2.18, "height_A": 0.0, "nearest_neighbours_A": {"Mo": [2.26, 2.47, 2.95, 3.02], "S": [2.66, 2.66, 2.74, 2.74]}}, {"hop": "climbed", "top_eV": 2.31, "images_height_A": [0.0, -0.49, -1.22, -1.79, -1.92, -1.94], "images_eV": [2.18, 2.31, 1.43, 0.51, 0.5, 0.28], "images_cell_moment_muB": [0.0, 2.0, 0.0, 0.0, 0.0, 0.0]}, {"minimum_eV": 0.28, "height_A": -1.94, "nearest_neighbours_A": {"S": [2.51, 2.52, 2.65], "Mo": [2.67, 2.68, 3.48]}}, {"hop": "not climbed, as it looked far lower than the highest"}, {"minimum_eV": -0.54, "height_A": -1.97, "nearest_neighbours_A": {"Mo": [2.68, 2.76, 2.76], "S": [2.82, 2.86, 2.94]}}, {"hop": "not climbed, as it looked far lower than the highest"}, {"minimum_eV": 0.22, "height_A": -2.01, "nearest_neighbours_A": {"Mo": [2.54, 2.66, 2.92], "S": [2.69, 2.77]}}, {"hop": "not climbed, as it looked far lower than the highest"}, {"minimum_eV": 0.29, "height_A": -2.01, "nearest_neighbours_A": {"S": [2.43, 2.55, 2.6], "Mo": [2.64, 2.82, 3.13]}}, {"hop": "not climbed, as it looked far lower than the highest"}, {"minimum_eV": 0.0, "height_A": -1.91, "nearest_neighbours_A": {"S": [2.63, 2.78], "Mo": [2.65, 2.68, 2.76]}}], "crosses_this_far_from_the_axis_A": 3.0}, "structures": {"about": "Cartesian positions in Å, from r²SCAN+rVV10, of the guest and of 24 of the sheet's atoms about its way.", "cell": [[14.276, 8.242, 0.0], [-14.276, 8.242, 0.0], [0.0, 0.0, 17.0]], "empty": ["Mo 3.91 -3.18 0.00", "Mo 2.15 -0.56 0.00", "S 3.81 -1.35 1.55", "S 3.81 -1.35 -1.55", "Mo 5.48 -0.45 0.00", "Mo -0.66 -0.38 0.00", "Mo -2.22 2.19 0.00", "S -2.34 4.01 1.55", "S -2.34 4.01 -1.55", "Mo 0.59 2.14 0.00", "S 2.14 1.23 1.56", "S 2.14 1.23 -1.56", "Mo -0.80 4.97 0.00", "S 0.73 3.98 1.55", "S 0.73 3.98 -1.55", "Mo 3.86 2.23 0.00", "S 5.49 1.37 1.55", "S 5.49 1.37 -1.55", "Mo 2.35 4.97 0.00", "S 3.93 4.07 1.54", "S 3.93 4.07 -1.55", "Mo 0.79 -3.02 0.00", "S -2.11 -1.22 1.58", "S -2.11 -1.22 -1.58"], "landing_from_above": ["Zr -1.03 1.14 1.86", "Mo 3.92 -3.18 0.02", "Mo 2.19 -0.56 0.02", "S 3.83 -1.36 1.57", "S 3.84 -1.36 -1.52", "Mo 5.49 -0.46 0.03", "Mo -0.56 -0.59 -0.13", "Mo -2.34 2.29 -0.14", "S -2.34 4.04 1.49", "S -2.35 4.16 -1.65", "Mo 0.67 2.17 -0.06", "S 2.12 1.24 1.59", "S 2.22 1.20 -1.56", "Mo -0.80 5.02 -0.05", "S 0.70 3.98 1.52", "S 0.75 4.04 -1.58", "Mo 3.88 2.23 0.03", "S 5.49 1.37 1.58", "S 5.50 1.37 -1.52", "Mo 2.35 4.98 0.01", "S 3.91 4.07 1.57", "S 3.94 4.06 -1.52", "Mo 0.80 -3.03 -0.03", "S -2.07 -1.26 1.58", "S -2.23 -1.29 -1.61"], "top_of_the_path": ["Zr 2.36 1.86 0.54", "Mo 3.97 -3.17 0.04", "Mo 2.03 -0.97 0.09", "S 3.82 -1.30 1.63", "S 3.76 -1.31 -1.52", "Mo 5.48 -0.35 0.01", "Mo -0.59 -0.76 0.00", "Mo -2.43 2.48 -0.02", "S -2.39 4.20 1.60", "S -2.36 4.22 -1.60", "Mo -0.16 2.13 0.05", "S 0.64 0.40 1.75", "S 0.94 0.54 -1.47", "Mo -0.78 5.02 0.03", "S 0.81 3.86 1.58", "S 0.80 3.82 -1.43", "Mo 4.42 2.56 -0.06", "S 5.70 1.42 1.59", "S 5.69 1.36 -1.66", "Mo 2.48 4.98 0.02", "S 4.12 4.26 1.61", "S 4.07 4.29 -1.64", "Mo 0.90 -3.19 0.01", "S -2.25 -1.35 1.56", "S -2.21 -1.33 -1.62"]}, "run_times": ["relaxation with r²SCAN+rVV10 in our DFT code (3 atoms): 6 s on 8 vCPUs (AMD EPYC).", "starting structures, relaxed by the learned potential PET-MAD-S 1.6 (77 atoms): 58 s on 4 vCPUs (AMD EPYC).", "r²SCAN+rVV10 relaxations in our DFT code, with searches for lower electronic states, 27 runs (77 to 78 atoms): 103 to 1,324 s each on 16 vCPUs (AMD EPYC, AMD EPYC 9755, Intel Xeon).", "a search for resting places and paths, by the learned potential PET-MAD-S 1.6 (78 atoms): 1,761 s on 8 vCPUs (Intel Xeon).", "r²SCAN+rVV10 climbing elastic band in our DFT code, with a search for lower electronic states at its top, 2 runs (78 atoms): 1,087 to 2,725 s each on 16 vCPUs (AMD EPYC, Intel Xeon).", "single points in our DFT code, with searches for lower electronic states, by r²SCAN+rVV10, rev-vdW-DF2, RPBE, 4 runs (1 to 78 atoms): 116 to 1,909 s each on 16 vCPUs (AMD EPYC, Intel Xeon).", "HSE06+rVV10 single point in our DFT code, started from r²SCAN+rVV10's, with searches for lower electronic states, 2 runs (78 atoms): 54 to 90 s each on one H100.", "single points in our DFT code, with searches for lower electronic states, by r²SCAN+rVV10 (77 atoms): 272 s on 16 vCPUs (Intel Xeon).", "HSE06+rVV10 single point in our DFT code, started from r²SCAN+rVV10's, with searches for lower electronic states, 2 runs (1 to 77 atoms): 15 to 68 s each on one H200.", "r²SCAN+rVV10 single points of the free atom in our DFT code, from 2 starts of its spin, with searches for lower electronic states (1 atoms): 251 s on 8 vCPUs (Intel Xeon).", "rev-vdW-DF2 single points of the free atom in our DFT code, from 2 starts of its spin, with searches for lower electronic states (1 atoms): 97 s on 8 vCPUs (AMD EPYC).", "RPBE single points of the free atom in our DFT code, from 2 starts of its spin, with searches for lower electronic states (1 atoms): 145 s on 8 vCPUs (Intel Xeon).", "HSE06+rVV10 single points of the free atom in our DFT code, from 2 starts of its spin, with searches for lower electronic states (1 atoms): 185 s on 8 vCPUs (AMD EPYC).", "r²SCAN+rVV10 relaxation of the solid metal in our DFT code (2 atoms): 18 s on 8 vCPUs (Intel Xeon)."]}